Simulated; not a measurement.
{"formula": "ScTaB3", "space_group": "Cmcm", "property": "electric field gradients and quadrupole couplings", "method": {"name": "r²SCAN", "program": "dft", "known_error": "In our tests on 74 crystals, 83 quadrupole couplings of various elements lay typically 10% from the measured ones, and within 25% four times in five, though small ones can be far off."}, "notes": ["The gradients are for atoms at rest. Vzz is the tensor's principal value of largest size. A coupling is the size of eQVzz/h, for the isotope's tabulated quadrupole moment Q (Stone, IAEA, INDC(NDS)-0833, 2021). A site's number counts its element's sites in the structure's order.", "Spin–orbit coupling is left out, which can move the gradients at and beside Ta. In our tests it moved some heavy elements' by next to nothing, and Bi's in Bi₂Se₃ by over half."], "caution": "Some of these results are doubtful; see the notes after them.", "values": {"sites": {"Sc": {"Vzz_1e21_V_per_m2": 1.21, "asymmetry": 0.07, "isotope": "45Sc", "quadrupole_coupling_size_MHz": 6.43, "highest_NQR_line_MHz": 1.38}, "Ta": {"Vzz_1e21_V_per_m2": 14.8, "asymmetry": 0.17, "isotope": "181Ta", "quadrupole_coupling_size_MHz": 1131, "highest_NQR_line_MHz": 242}, "B1": {"Vzz_1e21_V_per_m2": 0.27, "asymmetry": 0.27, "Vzz_axis": "along c", "isotope": "11B", "quadrupole_coupling_size_MHz": 0.26, "highest_NQR_line_MHz": 0.132}, "B2": {"Vzz_1e21_V_per_m2": 0.31, "asymmetry": 0.94, "Vzz_axis": "along a", "isotope": "11B", "quadrupole_coupling_size_MHz": 0.309, "highest_NQR_line_MHz": 0.176}, "B3": {"Vzz_1e21_V_per_m2": 0.06, "asymmetry": 0.77, "Vzz_axis": "along b", "isotope": "11B", "quadrupole_coupling_size_MHz": 0.057, "highest_NQR_line_MHz": 0.031}}}, "structure": {"cell": {"a": 3.412, "b": 19.599, "c": 3.116}, "sites": [["Sc", "4c", 0, 0.0701, 0.25], ["Ta", "4c", 0, 0.7963, 0.25], ["B", "4c", 0, 0.384, 0.25], ["B", "4c", 0, 0.4773, 0.25], ["B", "4c", 0, 0.666, 0.25]], "relaxed_in": "r²SCAN", "starting_structure": "a calculated one from the Alexandria database"}, "ground_state": {"method": "r²SCAN", "program": "dft", "energy_above_hull_meV_per_atom": 16, "magnetic_order": "none"}, "notes_on_the_results": {"notes": ["By Löwdin's projections, B1's p orbital along the axis of Vzz holds 0.83 electrons, and the two across it 0.91 each on average; B2's p orbital along the axis of Vzz holds 0.92 electrons, and the two across it 0.87 each on average; B3's p orbital along the axis of Vzz holds 0.92 electrons, and the two across it 0.89 each on average. These counts move charge from anions to cations, so they compare only between sites with like neighbours, and to about 0.03 electron. In our tests an imbalance of under 0.2 electron followed the gradient poorly.", "At Sc and Ta, a coarser mesh of k-points may change the gradient by up to a quarter, or by 0.04 × 10²¹ V/m² where it is small.", "Where the asymmetry is near 1, Vzz's sign and axis say little."]}, "run_times": {"this_property": ["r²SCAN single point with electric field gradients, 2 runs (10 atoms): 9 s (1,760 k-points) and 16 s (3,750 k-points) on 16 vCPUs (AMD EPYC).", "r²SCAN single point (10 atoms, 810 k-points): 22 s on 4 vCPUs (AMD EPYC).", "Together these used 8.1 vCPU-minutes."]}}